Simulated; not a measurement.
{"fragment": "CoCl2", "formula": "CoCl2", "covered_by": "I*, 6 in the cell, or 5.1 a nm²", "face": "CoSi(100)", "about": "Part of a network of reactions for the thermal atomic layer deposition of CoSi on itself. The slab was cut from the crystal at rev-vdW-DF2's lattice (a = 4.419 Å), and is 7.5 Å thick, with its lowest 50% of atoms held and Co and Si outermost. In rev-vdW-DF2 it had the lowest surface energy, by only 1 to 3%, of 29 endings of 6 low-index faces that aren't polar, each in its smallest cell, at chemical potentials midway between those of the film's equilibria with its two neighbouring solids. In rev-vdW-DF2's tests of this slab with Cl, CO and an adatom, a finer k-mesh than the energies' moved an energy of adsorption by up to 0.008 eV (0.5%), a wider cell (where the site was the same) by 0.005 eV (0.3%), and more held layers by 0.01 eV (0.7%), where the percentages are of those energies' mean size. The clean slab has no moment in rev-vdW-DF2, but r²SCAN+rVV10 has a magnetic state that is 20 meV an atom lower, which isn't used.", "method": "Plane-wave PAW DFT in our DFT code. rev-vdW-DF2 made the structures and vibrations, from starts that learned potentials proposed, and r²SCAN+rVV10, optB88-vdW and RPBE are single points on those structures. optB88-vdW is close kin to rev-vdW-DF2, so their agreement shows little. RPBE has no dispersion, so it binds large fragments too weakly, to the slab and to each other. A star marks what is adsorbed. Energies are electronic, with no zero-point energy unless they say so. PET-MAD ran with D3 dispersion. The slab is Co48Si48, with its lowest 48 atoms held, in a cell of 1.17 nm² by 25 Å, with a dipole correction. Its k-mesh is 2×2 shifted for structures and 3×3 for energies, which are extrapolated from a Gaussian smearing of 0.2 eV. Each energy had a search for lower electronic states. rev-vdW-DF2's also tested for a magnet, and the other methods have spin only where it found one. In a bond or a structure the slab's atoms are marked (s) and the layer's (l), and z is from the slab's highest atom under the layer alone. Atoms count as bonded within 1.22 times the sum of their covalent radii plus 0.1 Å, and hollows of different stacking aren't told apart. Wavenumbers are with the slab held still, so by the reduced mass the stretch of a bond to one of its atoms is too low, by up to about half where that atom is much the lighter. The layer is held still too, so the stretch of a heavy atom's bond to one of its light atoms can be several times too low. The layer's copies are spectators, and whatever the equation names is added to them. Every structure has that same count, which stay whole on the slab but are arranged anew, and its energy is taken against the layer alone, as its own search arranged it, which needn't be the lowest way. What is added can squeeze the spectators into the rest of a small cell, which can cost more than on a wide face at this coverage. Only a metal atom that is added, bare or in a complex, may bond to spectators, and not if one of its ligands is their like. Any other bond to one counts as another species, and so as another step. Whether such a layer would form, or last at a process's temperature, isn't tested here.", "the_layer_alone_in_rev-vdW-DF2": {"copies_by_their_bonds": {"I to 1 Co and 1 Si": 6}}, "known_errors": ["Against 9 binding energies of H, O and small molecules on Ru, Rh and Ir, derived from measurements, the mean absolute error was 0.33 eV (29% of the mean size) in rev-vdW-DF2, 0.49 (43%) in r²SCAN+rVV10, 0.33 (29%) in optB88-vdW and 0.29 (25%) in RPBE. In rev-vdW-DF2, all of them were too strong. RPBE's error is mostly that of NH₃ and two alkanes, which it binds too weakly or not at all. In rev-vdW-DF2, 7 differences between them of over 0.2 eV (0.61 on average) were 25% off, and 100% had the right sign. So rev-vdW-DF2 missed our pass mark (0.2 eV and 25%, with differences under 50% off and 85% right in sign). Trends between faces are barely tested. No measured case had a halogen, a precursor or a large ligand, or was on Mo or a compound.", "In all 26 whole reactions that were checked against tabulated enthalpies (of metal halides, carbonyls and RuO₄), all four methods put the way from the gaseous precursor to the film too far uphill, by a mean 1.6 to 1.9 eV a molecule (47% to 57% of the mean size). Their spread doesn't show this error, and how it's shared among the steps is unknown.", "That check is of clean faces. Among spectators only two values were checked, water's binding among O on Ru and CO's barrier to burning among O on Rh (with 0.44 of a layer, against the measured 0.5), and the mean absolute error was 0.18 eV (20% of the mean size) in rev-vdW-DF2, 0.33 (37%) in r²SCAN+rVV10, 0.18 (21%) in optB88-vdW and 0.27 (30%) in RPBE. These are too few for a pass.", "A lower arrangement may exist. A fragment that is no step's reactant has seldom had such a start.", "Of 161 random states and tops on covered faces, a search twice as long from another seed found one lower by over 0.1 eV for 29 (18%), by 1.12 eV at most, and only a higher one for 25. It found one for 1 of the 2 that had none.", "In 14 random cases with no spin in the narrower cells, VASP's r²SCAN+rVV10 gave the saddles' heights over their two ends within 0.008 eV of this program's on average (1.0% of their mean size), and 0.04 eV at worst."], "search": "The learned potential PET-MAD relaxed 56 starts, and then 32 changes to the lowest. The starts brought the free molecule down onto the layer or into a hole in it, or took its poses from the clean face, so a lower form may lie behind a barrier. Some were set aside, as it broke up (1 start). Another learned potential relaxed the lowest again. DFT relaxed 7 of the proposed structures.", "reaction": "CoCl2(g) → CoCl2*", "its_energy_eV": {"covered": {"rev-vdW-DF2": -2.03, "r²SCAN+rVV10": -1.36, "optB88-vdW": -1.82, "RPBE": -0.23, "range": "1.80 eV, 132% of their mean size (0.67 eV without RPBE)", "signs": "agree"}, "clean": {"rev-vdW-DF2": -3.98, "r²SCAN+rVV10": -3.44, "optB88-vdW": -3.85, "RPBE": -2.61}}, "rise_from_the_clean_face_eV": {"rev-vdW-DF2": 1.95, "r²SCAN+rVV10": 2.08, "optB88-vdW": 2.03, "RPBE": 2.38, "range": "0.43 eV, 20% of their mean size (0.13 eV without RPBE)", "signs": "agree"}, "entrance": "PET-MAD pressed the molecule through the layer onto the slab and lifted it off in several ways, and DFT relaxed only the highest point of the lowest one or two, with the height of its centre held and springs that keep its bonds from stretching far, which can raise it. A point whose layer then moved by over 0.8 Å is passed over, so the easiest way in may be lower. It lay 4.7 Å from the slab, and at -1.15 eV against the free molecule in rev-vdW-DF2. So no clear barrier over the gas was seen, but the potential may hide one further in.", "in_rev-vdW-DF2": {"bonded": "Co to 3 Co and 2 Si; Cl to 1 Co; Co to a spectator's I", "bonded_on_the_clean_face": "Co to 3 Co and 2 Si; Cl to 1 Co (×2)", "bonds_to_the_slab_Å": {"Co1–Si(s)": [2.26, 2.33], "Co1–Co(s)": [2.68, 2.71, 2.77], "Cl3–Co(s)": [2.2]}, "own_bonds_Å": {"Co1–Cl2": 2.23, "Co1–Cl3": 2.29}, "bader_charge_e": -0.7, "bader_charges_e": {"Co1": 0.32, "Cl2": -0.54, "Cl3": -0.47}, "work_function_eV": {"the_layer_alone": 5.25, "with_it": 5.37}, "moment_of_the_cell_μB": 1.15, "wavenumbers_cm-1": "93 108 119 133 148 175 237 281 303", "to_the_nearest_spectators_Å": ["Co1–I(l) 2.65", "Cl2–I(l) 3.46", "Cl2–I(l) 3.48"], "structure_Å": "Co1 0.00 0.00 1.31; Cl2 1.25 -0.64 3.04; Cl3 -1.93 -0.87 2.19; Co(s) 0.29 -1.57 -0.96; Si(s) -0.74 0.68 -0.79; Si(s) 1.82 -0.07 -0.04; Co(s) 0.88 2.17 0.00; Co(s) -2.17 -0.98 0.00; I(l) -0.14 2.44 2.33; I(l) 3.82 1.28 1.75; I(l) 4.12 -2.45 2.25"}, "notes_on_the_results": {"doubts": ["CoCl2* has a moment, but r²SCAN+rVV10 would make the whole slab a magnet. So that method ran without spin, and its energy includes rev-vdW-DF2's change with spin, of -0.08 eV."]}, "run_times": ["a search for a fragment's layers with the learned potential PET-MAD (108 atoms): 1,968 s on 16 vCPUs (AMD EPYC).", "anneals by molecular dynamics, and relaxations with a learned potential, and not DFT (102 atoms): 133 s on one shared H100.", "relaxations with a learned potential, and not DFT, 2 runs (102 to 105 atoms): 2 s each on one shared H100.", "rev-vdW-DF2 relaxation of a slab in our DFT code, 12 runs (102 to 105 atoms): 73 to 523 s each on 16 vCPUs (AMD EPYC, Intel Xeon).", "rev-vdW-DF2 single point on a slab in our DFT code, with a search for lower electronic states, 5 runs (102 to 105 atoms): 61 to 482 s each on 16 vCPUs (AMD EPYC, Intel Xeon).", "a search for a fragment's poses with the learned potential PET-MAD (99 atoms): 795 s on 16 vCPUs (AMD EPYC).", "a search for a fragment's poses among spectators with the learned potential PET-MAD (105 atoms): 836 s on 16 vCPUs (Intel Xeon).", "r²SCAN+rVV10 single point on a slab in our DFT code, with a search for lower electronic states, 3 runs (102 to 105 atoms): 188 to 619 s each on 16 vCPUs (AMD EPYC, Intel Xeon).", "optB88-vdW single point on a slab in our DFT code, with a search for lower electronic states (102 atoms): 50 s on 16 vCPUs (AMD EPYC).", "RPBE single point on a slab in our DFT code, with a search for lower electronic states (102 atoms): 47 s on 16 vCPUs (AMD EPYC).", "rev-vdW-DF2 single point on a slab in our DFT code, with a search for lower electronic states, 2 runs (105 atoms): 344 to 503 s each on 32 vCPUs (AMD EPYC, Intel Xeon).", "rev-vdW-DF2 force constants of an adsorbate by finite differences in our DFT code (105 atoms): 556 s on 16 vCPUs (AMD EPYC).", "optB88-vdW single point on a slab in our DFT code, with a search for lower electronic states, 2 runs (105 atoms): 383 to 560 s each on 32 vCPUs (AMD EPYC, Intel Xeon).", "RPBE single point on a slab in our DFT code, with a search for lower electronic states, 2 runs (105 atoms): 539 to 561 s each on 32 vCPUs (AMD EPYC).", "rev-vdW-DF2 relaxation with a molecule's height held in our DFT code, with the learned potential PET-MAD choosing the steps, 2 runs (105 atoms): 326 to 401 s each on 16 vCPUs (AMD EPYC)."]}